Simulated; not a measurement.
{"material": "amorphous C₅₀Si₂₆H₂₄ at 2.447 g/cm³", "family": "covalent amorphous films", "design": {"base": "C", "second": "H", "second_percent": 24, "third": "Si", "third_percent": 26, "fourth": null, "fourth_percent": 0, "packing": 98}, "nominal_atomic_percent": {"C": 50.0, "H": 24.0, "Si": 26.0}, "method": "One cell of this glass, which learned potentials quenched from the melt and DFT then relaxed. One cell's values scatter about the glass's. Springs hindered gas molecules from forming while it was hot, and where there is Si they also hinder any O from bonding to C or H. The density is an input. So fast a quench leaves far more dangling bonds than a real film has, and the composition may really crystallise or unmix. VASP then calculated the cells in r²SCAN+rVV10 at one k-point, without spin. A cell counts as relaxed if no force is over 0.15 eV/Å. A learned potential proposes how the ions follow a strain or a field, and directions in which it slides are pinned. That can leave one cell's modulus a fifth too high. The moduli are Voigt's averages, an upper bound. Neighbours are counted within 0.4 Å of the sum of their covalent radii but not across four-membered rings, and their means are over the atoms other than hydrogen. The mean bond length averages each kind of bond's median, and leaves out bonds to hydrogen. The formation energy is from the elements' crystals and molecules, whose runs had their own cutoff and k-meshes, with no correction. The electrons' responses are plain r²SCAN's. The spectrum is of independent electrons on a finer mesh, with the empty bands raised by HSE06's shift. The index is at 633 nm, from ε∞ in a finite field, with that spectrum's dispersion. A defect's absorption can pull a cell's index below √ε∞.", "check_against_measurements": {"summary": "Against measurements on deposited films, at their measured densities, this method's mean error, and its root-mean-square error in a change, were: Young's modulus 15% high and 31% (9 cases, and 4 with no value); index 31% high and 76% (10 cases, and 7 with no value); dielectric constant κ 4% low and 23% (13 cases, and 1 with no value). Over amorphous materials of all sorts, they were 1% high and 2% for 50 bond lengths, and 1% high and 13% for 53 coordination numbers. The index did no better than predicting no change. No formation energy or thermal conductivity was compared.", "properties": {"Young's modulus": {"bar": "missed, with an error in a change of 31%, against a bar of 22% and 143% for predicting no change", "least_change_taken_as_resolved": "37%"}, "dielectric constant κ": {"bar": "missed, with an error in a change of 23%, against a bar of 15% and 40% for predicting no change", "least_change_taken_as_resolved": "27%"}, "mean bond length": {"bar": "missed, with an error in a change of 2.7% among films, against a bar of 2% and 22% for predicting no change", "least_change_taken_as_resolved": "4%"}, "mean coordination number": {"bar": "missed, with an error in a change of 13% (15% among films), against a bar of 10% and 69% for predicting no change", "least_change_taken_as_resolved": "17%"}}, "failed": {"refractive index": "an error in a change of 76%, against a bar of 3.5% and 18% for predicting no change"}}, "atoms_in_the_cell": {"C": 62, "H": 30, "Si": 32}, "density_g_per_cm3": 2.447, "youngs_modulus_gpa": 210.969, "mean_coordination": 3.851, "mean_bond_length_angstrom": 1.805, "formation_energy_ev_per_atom": 0.226, "pressure_gpa": 2.743, "bulk_modulus_gpa": 125.878, "shear_modulus_gpa": 86.415, "hse06_gap_between_levels_at_gamma_ev": 0.252, "failures": ["It gave no response to a field. Its gap in r²SCAN is under 0.25 eV, which is too narrow for a finite field."], "structure_from_the_learned_potential": {"cubic_cell_side_angstrom": 10.433, "positions_angstrom": {"C": [[4.137, 0.927, 7.054], [9.077, 8.715, 2.817], [1.552, 4.821, 4.889], [2.947, 0.164, 9.788], [3.301, 5.354, 8.029], [1.626, 5.513, 10.41], [9.748, 9.227, 3.924], [4.138, 5.172, 9.266], [9.125, 6.575, 10.211], [3.969, 6.15, 3.144], [4.198, 3.92, 10.117], [1.677, 2.222, 8.077], [1.536, 3.216, 5.153], [1.699, 7.891, 8.72], [8.04, 7.5, 0.35], [0.231, 5.336, 7.457], [5.337, 9.19, 9.104], [0.793, 8.308, 0.748], [8.984, 7.285, 8.779], [7.622, 7.873, 9.282], [2.826, 6.788, 2.552], [3.842, 7.62, 5.196], [3.068, 0.835, 5.968], [6.946, 8.292, 4.5], [10.304, 9.53, 0.361], [1.713, 0.435, 3.167], [2.047, 8.222, 10.251], [7.341, 0.135, 7.453], [0.079, 9.294, 6.311], [6.652, 3.913, 8.196], [0.009, 5.538, 2.344], [1.28, 2.233, 0.517], [5.775, 5.589, 0.448], [2.576, 3.821, 2.314], [7.432, 5.899, 2.965], [7.942, 4.312, 8.368], [4.645, 2.645, 9.378], [4.691, 6.278, 10.027], [0.118, 0.426, 5.925], [3.771, 4.197, 7.083], [4.627, 6.848, 4.175], [2.801, 9.457, 0.327], [5.168, 4.278, 0.918], [7.455, 10.333, 0.346], [7.234, 9.427, 6.514], [3.987, 1.646, 1.736], [2.707, 8.417, 4.538], [9.427, 7.081, 5.177], [2.443, 8.069, 3.16], [8.272, 6.347, 5.981], [4.816, 3.687, 4.35], [6.079, 2.622, 8.711], [9.381, 1.769, 3.287], [9.801, 8.555, 5.201], [4.858, 10.189, 3.947], [2.77, 8.392, 7.662], [6.649, 2.534, 5.693], [6.069, 3.938, 5.286], [5.642, 8.33, 1.689], [7.364, 9.535, 5.166], [10.389, 10.174, 9.38], [5.622, 6.659, 7.187]], "H": [[1.464, 2.768, 4.169], [5.947, 3.51, 0.951], [8.275, 0.7, 7.353], [1.151, 3.145, 8.294], [9.867, 5.985, 3.139], [5.21, 0.448, 3.192], [9.628, 2.772, 3.637], [4.754, 2.598, 4.256], [6.54, 5.285, 10.152], [7.641, 0.006, 4.636], [8.564, 3.665, 8.998], [0.097, 10.368, 1.05], [8.036, 5.212, 2.367], [9.461, 1.76, 2.2], [6.669, 1.921, 4.79], [9.973, 4.575, 2.113], [9.578, 0.854, 6.191], [8.727, 5.555, 10.123], [3.789, 9.115, 0.655], [4.508, 8.406, 5.62], [9.481, 0.341, 9.249], [7.701, 2.657, 5.983], [5.453, 6.296, 4.6], [7.598, 0.963, 0.528], [6.797, 2.16, 9.399], [5.354, 0.02, 4.879], [0.341, 4.276, 7.235], [8.335, 1.597, 3.533], [4.788, 1.994, 2.366], [0.268, 2.593, 0.743]], "Si": [[1.648, 5.177, 3.072], [5.977, 1.455, 7.128], [3.517, 2.492, 7.926], [0.222, 6.502, 0.791], [2.982, 6.741, 0.546], [3.801, 6.966, 7.021], [8.646, 9.105, 1.089], [1.379, 1.054, 9.487], [7.593, 4.985, 4.679], [5.678, 9.718, 0.538], [4.328, 1.17, 0.099], [4.322, 4.383, 2.644], [3.199, 4.015, 5.352], [5.49, 8.536, 3.415], [3.82, 9.879, 8.294], [1.667, 8.283, 6.095], [6.646, 6.852, 1.474], [7.12, 9.684, 9.05], [6.892, 7.591, 6.224], [1.474, 1.675, 6.324], [1.822, 9.321, 2.003], [0.047, 0.453, 4.024], [0.658, 6.157, 5.816], [2.273, 1.922, 2.121], [8.881, 5.777, 7.65], [2.322, 3.857, 0.468], [3.093, 10.369, 4.417], [8.297, 7.348, 3.662], [5.578, 4.762, 6.958], [10.393, 8.669, 8.24], [1.567, 5.929, 8.616], [5.776, 7.425, 8.903]]}}, "structure_relaxed_by_dft": {"cubic_cell_side_angstrom": 10.433, "positions_angstrom": {"C": [[4.135, 0.921, 7.049], [9.118, 8.734, 2.787], [1.583, 4.887, 4.903], [2.939, 0.169, 9.79], [3.314, 5.327, 8.058], [1.641, 5.519, 0.006], [9.754, 9.258, 3.917], [4.132, 5.15, 9.315], [9.13, 6.563, 10.191], [3.951, 6.117, 3.162], [4.2, 3.897, 10.156], [1.69, 2.245, 8.086], [1.513, 3.245, 5.171], [1.708, 7.888, 8.745], [8.054, 7.512, 0.339], [0.249, 5.352, 7.456], [5.345, 9.179, 9.079], [0.782, 8.317, 0.745], [8.983, 7.279, 8.76], [7.631, 7.867, 9.274], [2.812, 6.778, 2.566], [3.843, 7.622, 5.216], [3.046, 0.834, 5.954], [6.949, 8.266, 4.473], [10.325, 9.574, 0.358], [1.709, 0.438, 3.175], [2.054, 8.22, 10.278], [7.361, 0.132, 7.43], [0.068, 9.318, 6.309], [6.681, 3.888, 8.191], [0.001, 5.525, 2.345], [1.253, 2.233, 0.522], [5.81, 5.542, 0.449], [2.533, 3.812, 2.344], [7.438, 5.904, 2.97], [7.965, 4.296, 8.378], [4.676, 2.635, 9.384], [4.742, 6.245, 10.024], [0.089, 0.447, 5.948], [3.79, 4.185, 7.094], [4.609, 6.868, 4.169], [2.788, 9.47, 0.339], [5.169, 4.247, 0.945], [7.447, 10.331, 0.335], [7.22, 9.433, 6.481], [3.958, 1.68, 1.709], [2.717, 8.43, 4.562], [9.45, 7.069, 5.155], [2.399, 8.04, 3.181], [8.264, 6.296, 5.949], [4.786, 3.635, 4.367], [6.104, 2.608, 8.711], [9.373, 1.814, 3.313], [9.798, 8.573, 5.202], [4.86, 10.193, 3.897], [2.787, 8.391, 7.688], [6.702, 2.517, 5.662], [6.067, 3.898, 5.257], [5.603, 8.298, 1.663], [7.371, 9.518, 5.133], [10.396, 10.199, 9.369], [5.627, 6.634, 7.179]], "H": [[1.455, 2.8, 4.181], [5.933, 3.46, 0.992], [8.304, 0.682, 7.321], [1.157, 3.168, 8.31], [9.857, 5.946, 3.157], [5.161, 0.419, 3.085], [9.638, 2.817, 3.669], [4.713, 2.541, 4.288], [6.577, 5.225, 10.161], [7.666, 10.415, 4.59], [8.593, 3.654, 9.019], [0.143, 10.416, 1.044], [8.03, 5.16, 2.42], [9.454, 1.807, 2.221], [6.735, 1.904, 4.755], [9.999, 4.554, 2.068], [9.54, 0.877, 6.19], [8.707, 5.545, 10.106], [3.794, 9.151, 0.665], [4.523, 8.399, 5.654], [9.479, 0.357, 9.219], [7.75, 2.655, 5.969], [5.441, 6.3, 4.635], [7.581, 0.96, 0.552], [6.842, 2.143, 9.382], [5.385, 0.081, 4.802], [0.357, 4.293, 7.199], [8.324, 1.631, 3.557], [4.752, 1.977, 2.378], [0.238, 2.598, 0.748]], "Si": [[1.655, 5.216, 3.078], [5.986, 1.44, 7.104], [3.53, 2.48, 7.937], [0.216, 6.506, 0.789], [3.007, 6.751, 0.585], [3.8, 6.957, 7.041], [8.673, 9.13, 1.062], [1.38, 1.069, 9.487], [7.249, 5.221, 4.678], [5.666, 9.694, 0.506], [4.341, 1.146, 0.09], [4.294, 4.348, 2.66], [3.175, 4.014, 5.371], [5.47, 8.522, 3.4], [3.819, 9.881, 8.305], [1.705, 8.347, 6.125], [6.65, 6.845, 1.442], [7.135, 9.689, 9.035], [6.875, 7.596, 6.221], [1.459, 1.683, 6.339], [1.809, 9.317, 2.015], [0.055, 0.493, 4.045], [0.686, 6.217, 5.84], [2.244, 1.921, 2.123], [8.889, 5.767, 7.651], [2.304, 3.843, 0.485], [3.097, 10.345, 4.414], [8.354, 7.373, 3.631], [5.583, 4.742, 6.97], [10.399, 8.672, 8.259], [1.579, 5.924, 8.643], [5.791, 7.417, 8.894]]}}, "run_times": ["melt and quenches on learned NEPs in LAMMPS, and an anneal on PET-MAD-S 1.6, 6 runs (116 to 124 atoms): 7,517 to 8,148 s each on 4 vCPUs (AMD EPYC).", "r²SCAN+rVV10 relaxation in VASP, 6 runs (116 to 124 atoms): 364 to 1,250 s each on 16 vCPUs (AMD EPYC, Intel Xeon).", "r²SCAN response to a field in VASP (118 atoms): 784 s on 16 vCPUs (AMD EPYC).", "r²SCAN+rVV10 force constants in VASP (118 atoms): 887 s on 16 vCPUs (AMD EPYC).", "r²SCAN+rVV10 elastic constants in VASP, 6 runs (116 to 124 atoms): 775 to 1,380 s each on 16 vCPUs (AMD EPYC, Intel Xeon).", "HSE06 levels in VASP, 4 runs (118 to 124 atoms): 78 to 185 s each on 16 vCPUs (AMD EPYC).", "r²SCAN optical spectrum in VASP, 4 runs (118 to 124 atoms): 291 to 917 s each on 16 vCPUs (AMD EPYC).", "r²SCAN response to a field in VASP, with no result, 3 runs: 64 to 91 s each on 16 vCPUs (AMD EPYC, Intel Xeon)."]}